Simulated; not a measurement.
{"film": "amorphous InGaZnO₄ of low density (5.53 g/cm³)", "defect": "one H in an oxygen vacancy", "series": "Single H atoms in oxygen vacancies in amorphous InGaZnO₄ of low density (5.53 g/cm³), from site to site", "method": "Plane-wave PAW DFT in our DFT code, at the one k-point (¼, ¼, ¼) and at the film's own fixed lattice. r²SCAN found the structures, with the middle of a smooth cutoff at 330 eV in the searches and then at 540 eV. HSE06, DD-PBE0 and HISS are single points at those structures, at 510 eV. DD-PBE0 has 1/ε∞ = 0.292 of exact exchange, by the film's calculated ε∞, and HISS is a double range-separated hybrid. An even number of electrons was relaxed without spin, and then tested for a lower magnetic state in r²SCAN, but in the hybrids only at saddles with a narrow gap. \"HSE06, relaxed\" is no single point, but has each structure converged again in HSE06. At each charge DFT relaxed starting structures about the site, and for a full shell that stayed there a learned potential proposed more. The lowest form at the site was taken, which needn't be the lowest in the cell. Where hops were searched, it then settled, step by step, into any lower minimum that it reaches with its electrons kept, either over less than 0.2 eV or, if that minimum is no hop away, by a way no higher than its lowest hop. Values are for the settled form unless they say otherwise. Only forms with the H on metal were searched, and a hydroxyl beside trapped electrons may lie lower. Further electrons count as the defect's if a metal within 4.2 Å of the H has a good share of them, so their trap may be a new bond beside it. Some starts at −1 moved metals or an O by 1 to 3 Å to make room for one, and how fast such a form arises is unknown. The learned potential followed up only the first round of those starts, and only where that gave a new or lower form. A formation energy has the Fermi level at the conduction edge, counts O from ½O₂ and H from ½H₂ at rest, and has Kumagai and Oba's correction for a charge's images. A level (q/q′) is the Fermi level at which those charges tie. Levels are counted from the same method's conduction edge in the perfect cell, with its atoms at rest, so a negative one is in the gap and a positive one in the band. That edge is at Γ, from a 2×2×2 mesh. Electrons that spread over more than a quarter of the atoms are the band's, and give no value. Atoms' shares and charges, lengths and harmonic wavenumbers are r²SCAN's. A free energy adds the ideal gas and three modes for each atom that comes or goes, and no other change in the film's vibrations or edges. To see whether the glass itself had relaxed, each full shell's form was undone, with any missing O put back in the best of up to 25 holes. A form one hop away wasn't, and may include such a gain. It's the end of one of the lowest few hops, and others may end lower. In, Ga and Zn count as bonded to O within 2.65, 2.35 and 2.5 Å, and to H within 2.45, 2.2 and 2.25. A bond to O is broken or made if it passes that by 0.15 Å on both sides. Coordinates are in Å from the O, the vacant site, the H or the middle of two H.", "film's_making": "The film is modelled by 8 cubic, periodic and stoichiometric cells of 168 atoms, with no surface and no hydrogen of their own. A learned potential cooled each from a melt, at 10 K/ps from 1,900 to 700 K, in a swollen box that it then released, which left it less dense, with wider voids. r²SCAN relaxed the cells to zero pressure, though a cube keeps a shear stress of about 1 GPa, and aged them: it put a vacancy (neutral, and +2) or a proton at each O, or a hydride beside each metal atom, relaxed, undid that and relaxed again, and kept any form that was over 0.04 eV lower with no O–O or metal–metal bond. A wider search can still find lower ones. A sputtered or ALD film isn't made so, and its structure may differ.", "known_errors": "At 34 sites r²SCAN's search was repeated with twice the effort and another seed. Of their 60 forms, 49 kept their energy within 0.05 eV. Seven came out lower, by up to 0.4 eV (about 30% of r²SCAN's gap), and four higher, by up to 0.75. Forms in five compositions were relaxed again in cells eight times as large, in r²SCAN at the lower cutoff and with no new search. Some bare vacancies then gave their electrons to the band, and fell by 0.4 to 1.5 eV (30% of r²SCAN's gap or more), so the small cell can hold forms that a film wouldn't. They were all three neutral ones whose filled level lay within 0.3 eV of the conduction edge, three of 13 from there to 0.7, and seven of nine at +1 within 0.6, but none of 13 deeper forms. With electrons kept at the defect, 39 levels moved by 0.05 eV (root mean square; 4% of that gap), and 81 formation energies by 0.06, but 20 others, in which more than five atoms move over 0.5 Å, by 0.18 (15%). At the same structures, 16 r²SCAN levels differed in VASP by 0.04 eV, and 40 formation energies by 0.07 (root mean squares; 3 and 5% of the gap). From each method's conduction edge, 29 levels lay on average 0.57 eV higher in r²SCAN than in the RPA with G₀W₀'s edge, and 0.40 higher in HSE06 (19 and 14% of G₀W₀'s gap). DD-PBE0's and HISS's differed from the RPA's by 2 and 5% of it (root mean squares), though their gaps are 17% wider. Those tests were made before starts that rearrange the film were added at −1. With about twice the starts, that form's energy then stayed within 0.05 eV at 11 of 16 sites, fell at two, by up to 0.7 eV (about half of r²SCAN's gap), and rose at three, by up to 0.5. In cells eight times as large, 20 forms with two electrons trapped beside one H were relaxed again too. Five of the nine whose filled level lay over r²SCAN's conduction edge or within 0.3 eV of it gave them to the band, but none of 11 deeper ones. With their electrons kept, their levels moved by 0.05 eV (root mean square; 3% of r²SCAN's gap). ", "lab_check": "We found no measured thermodynamic level or formation energy of this defect in an amorphous film, so those and their trends with composition are unchecked. In crystalline ZnO, r²SCAN makes H on an O site a shallow donor, as is observed. Five of hydrogen's harmonic wavenumbers in crystalline ZnO and In₂O₃ were 5.3% from measured ones in r²SCAN (root mean square, with the stretches' anharmonicity taken out), which just misses our bar of 5%. This defect's two were 8% low and 5% high. HSE06's gap of amorphous InGaZnO₄ is 21% under measured ones, and DD-PBE0's and HISS's are 8 to 9% over.", "cell": {"atoms": "In24 Ga24 Zn24 O96", "side_Å": 13.14, "film's_density_g/cm³": 5.53}, "site": "cell 7, site 147 (GaZn2), an O that was chosen at random, apart from its cell's others", "that_O_in_the_perfect_film": {"its_metals_(and_how_many_O_each_has)": "Ga at 1.82 Å (4 O), Zn at 1.87 Å (4 O), Zn at 1.98 Å (4 O)", "Bader_charge_e": -1.29, "electron's_potential_energy_over_the_mean_at_O_eV": 0.23, "atoms_within_3.5_Å_xyz": "O 0.00 0.00 0.00; Ga -1.13 0.79 1.19; Zn -0.82 -1.35 -1.00; Zn 1.96 0.15 0.17; O -0.23 2.21 1.92; O 2.17 2.04 -0.17; O -2.59 1.62 0.24; O -1.98 -0.29 2.35; Ga 0.81 2.98 0.61; O -0.24 -3.19 -0.04; O 0.31 -1.96 2.51; O 2.88 -1.38 -0.58; O -2.87 -1.48 -0.61; O -0.47 3.36 -0.61"}, "cell's_gap_eV": {"r²SCAN": 1.52, "HSE06": 2.67, "DD-PBE0": 3.78, "HISS": 3.57, "HSE06, relaxed": 2.71}, "calculated_static_permittivity_in_the_correction": 11.0, "charges": [{"charge": "+1", "starting_structures": "25", "hydrogen_is": "H on metal", "hydrogen": [{"nearest_O_Å": 2.803, "its_metals": "Zn at 1.66 Å (3 O), Ga at 1.67 Å (3 O)", "Bader_charge_e": -0.41}], "from_the_chosen_site_Å": 0.45, "film's_change": {"furthest_move": "Zn by 1.18 Å", "move_over_0.5_Å": "2 Zn and 3 O", "bonds_broken": "1 Ga–O and 1 Zn–O", "bonds_made": "1 In–O and 2 Zn–O"}, "atoms_within_3.5_Å_xyz": "H 0.00 0.00 0.00; Zn -0.58 -1.33 -0.79; Ga -0.79 0.80 1.23; O 0.37 1.98 1.95; O -2.22 1.71 0.38; O -2.58 -1.41 -0.39; O -1.63 -0.17 2.49; O 2.31 1.89 -0.31; O 0.14 -3.04 0.12; O 0.73 -1.68 2.57; Ga 1.24 2.99 0.67; O -0.47 -2.16 -2.52; O -0.12 3.45 -0.43", "H's_wavenumbers_cm⁻¹": [1677, 1068, 564], "formation_energy_eV": {"r²SCAN": 2.92, "HSE06": 3.04, "DD-PBE0": 3.55, "HISS": 3.61, "HSE06, relaxed": 3.09}, "of_which_the_images'_correction_in_r²SCAN_eV": 0.12, "a_lower_form_one_hop_away": {"hop": "from H on metal to a hydroxyl", "barrier_in_r²SCAN_eV": 1.15, "formation_energy_eV": {"r²SCAN": 2.74, "HSE06": 2.91, "DD-PBE0": 3.49, "HISS": 3.72, "HSE06, relaxed": 2.95}}, "to_add_for_a_free_energy_eV": {"for its H, against 0.05 bar of H₂": {"100 °C": 0.32}, "note": "Those two gases can't be in equilibrium together. In H₂, water sets a far lower potential for O, which wasn't calculated."}}, {"charge": "0", "starting_structures": "7, of which 5 gave electrons to the conduction band", "hydrogen_is": "H on metal", "hydrogen": [{"nearest_O_Å": 2.471, "its_metals": "Zn at 1.58 Å (2 O), Zn at 1.88 Å (4 O)", "Bader_charge_e": -0.34}], "trapped_electrons": {"of_the_highest_filled_level": "Ga with 3 O has 27% (and gains 0.52 e), Zn with 2 O has 13% (and gains 0.37 e)", "closest_of_those_metals": "Ga–Zn at 2.72 Å, against 3.07 in the perfect film"}, "from_the_chosen_site_Å": 2.27, "film's_change": {"furthest_move": "O by 0.84 Å", "move_over_0.5_Å": "3 O and 3 Zn", "bonds_broken": "2 Zn–O", "bonds_made": "1 In–O and 2 Zn–O"}, "trapped_electrons'_Kohn–Sham_level_eV": {"r²SCAN": -0.07, "HSE06": -0.71, "DD-PBE0": -1.7, "HISS": -1.3}, "formation_energy_eV": {"r²SCAN": 4.92, "HSE06": 4.96, "DD-PBE0": 5.04, "HISS": 5.31}}, {"charge": "−1", "starting_structures": "64, of which 38 gave electrons to the conduction band, 2 trapped their charge elsewhere in the film and 1 went to another place or bonding", "hydrogen_is": "H on metal", "hydrogen": [{"nearest_O_Å": 2.529, "its_metals": "Ga at 1.56 Å (3 O)", "Bader_charge_e": -0.4}], "trapped_electrons": {"of_the_highest_filled_level": "Zn with 3 O has 23% (and gains 0.50 e), Ga with 3 O has 22% (and gains 0.68 e)", "closest_of_those_metals": "Zn–Ga at 2.40 Å, against 3.07 in the perfect film"}, "from_the_chosen_site_Å": 2.65, "film's_change": {"furthest_move": "Zn by 1.49 Å", "move_over_0.5_Å": "2 Zn, 6 O and 2 Ga", "bonds_broken": "2 In–O, 2 Ga–O and 1 Zn–O", "bonds_made": "1 In–O and 2 Zn–O"}, "atoms_within_3.5_Å_xyz": "H 0.00 0.00 0.00; Ga 1.47 -0.16 -0.51; O -0.26 -2.07 -1.43; Zn -2.55 0.35 0.50; In -0.80 -0.37 -2.50; O 2.46 0.69 0.78; O 1.40 0.38 -2.37; O -2.56 -0.61 -1.19; O -1.99 -1.66 1.41; O -0.95 1.68 -2.29; O 2.50 -1.65 -1.02; Zn 1.75 2.27 1.62; Zn 2.27 -0.41 2.39; In -2.06 -2.68 -0.49; Ga -0.82 -1.80 2.80", "H's_wavenumbers_cm⁻¹": [1864, 788, 545], "trapped_electrons'_Kohn–Sham_level_eV": {"r²SCAN": -0.53, "HSE06": -1.18, "DD-PBE0": -2.16, "HISS": -1.73, "HSE06, relaxed": -1.25}, "formation_energy_eV": {"r²SCAN": 4.74, "HSE06": 4.45, "DD-PBE0": 4.07, "HISS": 4.43, "HSE06, relaxed": 4.4}, "of_which_the_images'_correction_in_r²SCAN_eV": 0.12, "to_add_for_a_free_energy_eV": {"note": "Those two gases can't be in equilibrium together. In H₂, water sets a far lower potential for O, which wasn't calculated."}}], "level_(+1/−1)_from_the_conduction_edge_eV": {"r²SCAN": 0.91, "HSE06": 0.7, "DD-PBE0": 0.26, "HISS": 0.41, "HSE06, relaxed": 0.66}, "that_level_with_the_lower_forms_one_hop_away_eV": {"r²SCAN": 1.0, "HSE06": 0.77, "DD-PBE0": 0.29, "HISS": 0.35, "HSE06, relaxed": 0.73}, "stable_charge_at_the_conduction_edge,_before_any_hop": {"r²SCAN": "+1", "HSE06": "+1", "DD-PBE0": "+1", "HISS": "+1", "HSE06, relaxed": "+1"}, "those_methods_agree_on_it": true, "formation_energy_of_this_site's_vacancy_with_no_H,_before_any_settling_elsewhere,_by_charge_eV": {"+2": {"r²SCAN": 3.42, "HSE06": 3.71, "DD-PBE0": 4.67, "HISS": 4.6, "HSE06, relaxed": 3.81}, "0": {"r²SCAN": 3.62, "HSE06": 3.49, "DD-PBE0": 3.57, "HISS": 3.84, "HSE06, relaxed": 3.48}}, "energy_of_filling_it_from_H₂,_for_each_H,_with_electrons_at_the_conduction_edge_eV": {"from charge 0 to +1": {"r²SCAN": -0.69, "HSE06": -0.44, "DD-PBE0": -0.02, "HISS": -0.22, "HSE06, relaxed": -0.39}, "from charge +2 to +1": {"r²SCAN": -0.49, "HSE06": -0.66, "DD-PBE0": -1.12, "HISS": -0.99, "HSE06, relaxed": -0.72}}, "notes": ["At charge 0, in r²SCAN, the highest filled level lies over the conduction edge or within 0.6 eV of it, so in a larger cell the band may take its electrons.", "At charge 0, relaxing in HSE06 led to another structure, with a move of 0.6 Å, so that has no value."], "note_on_the_runs": "A run of rough relaxations has up to four, with the time of all and the steps of the longest.", "run_times": ["rough r²SCAN relaxations of a search, in our DFT code, 19 runs (168 atoms): 57 to 878 s each on 8 vCPUs (AMD EPYC).", "relaxations with a learned potential, and not DFT, 2 runs (168 atoms): 5 to 8 s each on one shared H100.", "rough r²SCAN relaxations of a search, in our DFT code, 35 runs (168 atoms): 160 to 1,709 s each on 4 vCPUs (AMD EPYC, Intel Xeon).", "r²SCAN relaxation and single point, in our DFT code, 6 runs (168 atoms): 212 to 393 s each on 8 vCPUs (AMD EPYC).", "single points in HSE06, DD-PBE0, HISS, with the search for lower states, in our DFT code, 2 runs (168 atoms): 38 to 45 s each on one H200.", "HSE06 relaxation and single point, in our DFT code, 2 runs (168 atoms): 27 to 44 s each on one H200.", "r²SCAN force constants by finite differences, in our DFT code, 3 runs (168 atoms): 238 to 297 s each on 8 vCPUs (AMD EPYC).", "single points in HSE06, DD-PBE0, HISS, with the search for lower states, in our DFT code, 2 runs (168 atoms): 40 to 113 s each on one H100.", "HSE06 relaxation and single point, in our DFT code, 2 runs (168 atoms): 24 to 52 s each on one H100.", "the molecule O₂ in each method, in our DFT code (2 atoms): 229 s on 8 vCPUs (AMD EPYC).", "the molecule H₂ in each method, in our DFT code (2 atoms): 53 s on one H200.", "single points in r²SCAN, HSE06, DD-PBE0, HISS, with the search for lower states, in our DFT code (168 atoms): 142 s on one H200.", "single points in HSE06, with the search for lower states, in our DFT code (168 atoms): 36 s on one H200."]}